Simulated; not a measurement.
{"formula": "CdSc2S4", "space_group": "Fd-3m", "property": "an insulator's quasiparticle gap, as photoemission measures it", "method": {"name": "G₀W₀, starting from the crystal as relaxed in r²SCAN", "program": "dft", "settings": {"start": "PBE"}, "as_run": ["G₀W₀ from PBE, by the DFT code, on the structure that r²SCAN relaxed in the DFT code, with the screening's full dependence on frequency and without spin–orbit coupling or phonons."], "by_quantity": ["band gap, least direct gap: G₀W₀ from PBE"], "in_general": "One step of many-body perturbation theory corrects a starting functional's band edges for screened exchange and correlation. Excitons, phonons and spin–orbit coupling, which usually lower absorption edges, are left out. Started from r²SCAN it averaged 0.1 eV above 24 simple solids' measured gaps, and started from HSE06 0.3, scattering by 0.2. From r²SCAN, shallow filled d levels left gaps too narrow, by 1.4 eV in CuCl and 0.5 in ZnO, probably partly because our basis is incomplete. The DFT code calculates the quasiparticle levels. Our own scripts extrapolate them in plane waves and k-points, interpolate the corrections onto the crystal's denser bands, and for heavy atoms may estimate spin–orbit coupling from its effect in r²SCAN.", "caveats": ["One step of GW depends on its start. From PBE it usually leaves gaps too narrow, most with shallow filled d levels, or where it more than doubles PBE's gap."]}, "notes": ["G₀W₀ from PBE, by the DFT code, on the structure that r²SCAN relaxed in the DFT code, with the screening's full dependence on frequency and without spin–orbit coupling or phonons."], "structure": {"origin_choice": 2, "cell": {"a": 10.774}, "sites": [["Cd", "8a", 0.125, 0.125, 0.125], ["Sc", "16d", 0.5, 0.5, 0.5], ["S", "32e", 0.2603, 0.2603, 0.2603]], "relaxed_in": "r²SCAN", "starting_structure": "a calculated one from the Materials Project"}, "values": {"band_gap_by_G₀W₀_from_PBE_in_eV": 2.28, "least_direct_gap_by_G₀W₀_from_PBE_in_eV": 2.28, "excess_of_the_least_direct_gap_over_the_band_gap_by_G₀W₀_from_PBE_in_eV": 0}, "notes_on_the_results": {"notes": ["Band gap by G₀W₀: 2.28 eV, direct, at Γ.", "In PBE, G₀W₀'s two edge states lie 0.94 eV apart. With bare exact exchange in place of PBE's exchange and correlation they would lie 8.8 eV apart, so screening takes back 6.5 eV. The quasiparticles' weights Z are 0.75 at the top and 0.76 at the bottom.", "Convergence: 27 k-points, with the screening and the empty bands cut off at 100 eV, give an unconverged 2.15 eV. Extrapolating the mesh, from 16 and 27 points, changes that by +0.03 eV. Extrapolating the basis, by runs with harder PAW files and cutoffs of up to 260 eV on a coarser mesh, and by a remainder that is fitted to higher cutoffs in small cells, changes it by +0.10 eV. The numerical error is about ±0.06 eV, mostly from the basis.", "Spin–orbit coupling narrows r²SCAN's gap by 0.03 eV."], "on_the_method": {"caveats": ["The numerical error is about ±0.06 eV, mostly from the basis."], "uncertainty_of_the_calculation": {"band gap": "0.06 eV"}}}, "run_times": {"this_calculation": ["G₀W₀@PBE quasiparticle energies with their ground state, 5 runs (14 atoms): from 23 s (1 k-point, 776 bands, 100 eV screening cutoff) to 4.2 min (3×3×3 k-mesh, 776 bands, 100 eV screening cutoff) on 4 vCPUs (AMD EPYC), summing to 9.3 min.", "G₀W₀@PBE quasiparticle energies with their ground state (14 atoms, 1 k-point, 3,042 bands, 260 eV screening cutoff): 3.2 min on 16 vCPUs (Intel Xeon).", "r²SCAN single point with band energies (14 atoms, 3×3×3 k-mesh, bands at 4 k-points): 9 s on 4 vCPUs (AMD EPYC).", "r²SCAN+SOC single point with band energies (14 atoms, 3×3×3 k-mesh, with a search for the band edges over many further k-points): 9 s on 16 vCPUs (Intel Xeon).", "Together these used 91 vCPU-minutes."]}}